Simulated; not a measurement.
{"formula": "RbTl(HF2)2", "space_group": "I422", "property": "refractive index and optical absorption", "method": {"name": "r²SCAN with spin–orbit coupling, by independent particles, with the shift that would give HSE06's gap without the coupling, and without excitons, local fields or phonons", "program": "dft", "known_error": "In our tests it missed 15 measured gaps of compounds of Tl, Pb or Bi by 0.4 eV on average, mostly too low, and eight refractive indices were 4% too high."}, "notes": ["Each transition is smeared by 0.1 eV, which limits how well an onset is placed.", "In our tests on five halides of Tl or Pb, HSE06's gap with the coupling was 0.4 to 1.0 eV narrower than the measured one.", "The remaining notes are on the crystal's structure and ground state.", "Without spin–orbit coupling, the gap in r²SCAN of a halide of Tl or Pb is typically about 10% too narrow.", "With spin–orbit coupling a gap in r²SCAN is usually too narrow, so it needn't be nearer the real one than the gap without."], "values": {"refractive_index_at_long_wavelengths": 1.58, "electronic_permittivity": 2.5, "refractive_index_at_589_nm": 1.6, "birefringence_at_long_wavelengths": 0.005, "birefringence_at_589_nm": 0.005, "abbe_number": 40, "onset_of_direct_absorption_at_1_per_μm_eV": 6.04, "onset_above_band_gap_eV": 0.3, "onset_of_direct_absorption_at_10_per_μm_eV": 6.14, "direct_absorption_at_589_nm_per_μm": 0, "efficiency_of_an_ideal_solar_cell_0.5_μm_thick_by_direct_absorption_percent": 0.0}, "structure": {"cell": {"a": 5.808, "c": 7.261}, "sites": [["Rb", "2a", 0, 0, 0], ["Tl", "2b", 0, 0, 0.5], ["H", "4d", 0, 0.5, 0.25], ["F", "8j", 0.1387, 0.6387, 0.25]], "relaxed_in": "r²SCAN", "starting_structure": "a calculated one from the Open Quantum Materials Database"}, "ground_state": {"method": "r²SCAN", "program": "dft", "energy_above_hull_meV_per_atom": 1, "magnetic_order": "none"}, "notes_on_the_results": {"notes": ["Every transition is moved up by 0.84 eV, which without the coupling would make the least direct gap 6.74 eV, as in HSE06. The coupling narrows r²SCAN's least direct gap by 0.69 eV, to 5.21 eV, which the shift makes 6.04 eV. It narrows r²SCAN's band gap by 0.35 eV, and the same change turns the 6.09 eV in HSE06 into 5.75 eV.", "Up to 13 eV, the mean ε₂, smoothed by 0.1 eV, has 6 peaks, of which the lowest in energy and the most prominent are 4.0 at 6.5 eV, 3.2 at 8.2 eV, 1.8 at 10.0 eV and 0.76 at 11.8 eV.", "Without the coupling, by the same functional and shift, absorption would reach 1 per μm at 6.74 eV, which is 0.65 eV above its band gap of 6.09 eV; the index at 589 nm would be 1.59; the Abbe number would be 44.2; a film's efficiency would be 0.0%."]}, "run_times": {"this_property": ["r²SCAN single point (8 atoms, 72 k-points): 5 s on 4 vCPUs (Intel Xeon).", "HSE06 single point with band energies (8 atoms, 75 k-points, bands at 5 k-points): 16 s on 16 vCPUs (Intel Xeon).", "r²SCAN+SOC single point with band energies (8 atoms, 72 k-points, with a search for the band edges over many further k-points): 19 s on 16 vCPUs (Intel Xeon).", "r²SCAN+SOC single point with independent-particle optics (8 atoms, 5×5×5 k-mesh, 30×30×30 k-mesh for the optics, 108 bands): 16 min on 16 vCPUs (Intel Xeon).", "r²SCAN single point with independent-particle optics (8 atoms, 5×5×5 k-mesh, 30×30×30 k-mesh for the optics, 54 bands): 2.8 min on 16 vCPUs (Intel Xeon).", "r²SCAN single point with independent-particle optics (8 atoms, 5×5×5 k-mesh, 54 bands, k·p interpolation between the k-points): 22 s on 4 vCPUs (Intel Xeon).", "Together these used 5.2 vCPU-hours."]}}